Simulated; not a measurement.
{"series": "Core levels after adsorption of CO2 on Ru(0001)", "what_changes": "how the surface is ended", "about": "These values are gathered from the members' own records, and the series may have further members that aren't given here. A pair of members is compared in the methods that have both. The methods disagree on it if two put it in opposite orders, each by more than any stated margin, and it's otherwise too close to tell if one is within that margin. Signs are counted likewise. A percentage is null where the mean size is within the margin. Agreement between methods doesn't show that they're right.", "quantities": [{"quantity": "O 1s binding energy from the Fermi level, in eV", "methods_and_checks": ["Plane-wave PAW DFT in VASP 6.6.1, as the difference of total energies with and without a core hole, corrected on a surface for the hole's periodic images. Each functional takes the same structure, which r²SCAN+rVV10 in our DFT code relaxed, mostly from a learned potential's proposal. Each element's binding energies are tied to one measured line, so the functionals' agreement on their size shows little, and it's their changes between members that test them. The runs have a frozen core, and on our test molecules r²SCAN's 2p shifts of Al, Si, P and S were on average 6 to 7% larger than all-electron PySCF's, by up to 0.6 eV, and some metals' were off by as large a share or more. A small shift whose initial- and final-state parts nearly cancel can be off by a larger one. A member with unlike atoms of an element gives the sort that its note names. Unless the quantity names an element, that atom can be of another element from one member to the next, as the one that binds comes first. Outside metals each face has its own zero, its vacuum level, so a change of binding energy between faces includes that of their potentials, and spectra wouldn't show it as it stands. Members can differ in their site and coverage, and their own records have the known errors."], "members": [{"member": "bare Ru(0001)", "note": "1s of O in CO2, bonded to C, and to Ru of the surface", "r²SCAN": 530.23, "RPBE": 530.3, "PBEsol": 530.44}, {"member": "Ru(0001), with a quarter layer of O in hcp hollows (2×2)", "note": "1s of O in CO2, bonded to C, and to Ru of the surface", "r²SCAN": 534.37, "RPBE": 534.15, "PBEsol": 534.16}], "agreement": {"margin": 0.1, "all methods": {"on_each_member's_sign": {"agree": 2, "disagree": 0}, "on_each_pair's_order": {"agree": 1, "disagree": 0}}, "RPBE against r²SCAN": {"on_each_member's_sign": {"agree": 2, "disagree": 0}, "on_each_pair's_order": {"agree": 1, "disagree": 0}, "mean_difference": -0.075, "mean_absolute_difference_as_percent_of_the_mean_size": 0.0, "mean_absolute_difference_in_changes_between_members_as_percent_of_their_mean_size": 7.0}, "PBEsol against r²SCAN": {"on_each_member's_sign": {"agree": 2, "disagree": 0}, "on_each_pair's_order": {"agree": 1, "disagree": 0}, "mean_difference": 0.0, "mean_absolute_difference_as_percent_of_the_mean_size": 0.0, "mean_absolute_difference_in_changes_between_members_as_percent_of_their_mean_size": 10.1}}}, {"quantity": "shift from free CO2's O bonded to C, in eV", "methods_and_checks": ["Plane-wave PAW DFT in VASP 6.6.1, as the difference of total energies with and without a core hole, corrected on a surface for the hole's periodic images. Each functional takes the same structure, which r²SCAN+rVV10 in our DFT code relaxed, mostly from a learned potential's proposal. Each element's binding energies are tied to one measured line, so the functionals' agreement on their size shows little, and it's their changes between members that test them. The runs have a frozen core, and on our test molecules r²SCAN's 2p shifts of Al, Si, P and S were on average 6 to 7% larger than all-electron PySCF's, by up to 0.6 eV, and some metals' were off by as large a share or more. A small shift whose initial- and final-state parts nearly cancel can be off by a larger one. A member with unlike atoms of an element gives the sort that its note names. Unless the quantity names an element, that atom can be of another element from one member to the next, as the one that binds comes first. Outside metals each face has its own zero, its vacuum level, so a change of binding energy between faces includes that of their potentials, and spectra wouldn't show it as it stands. Members can differ in their site and coverage, and their own records have the known errors."], "members": [{"member": "bare Ru(0001)", "note": "1s of O in CO2, bonded to C, and to Ru of the surface; counted from free CO2's O bonded to C", "r²SCAN": -6.16, "RPBE": -6.09, "PBEsol": -5.81}, {"member": "Ru(0001), with a quarter layer of O in hcp hollows (2×2)", "note": "1s of O in CO2, bonded to C, and to Ru of the surface; counted from free CO2's O bonded to C", "r²SCAN": -1.87, "RPBE": -2.09, "PBEsol": -1.96}], "agreement": {"margin": 0.1, "all methods": {"on_each_member's_sign": {"agree": 2, "disagree": 0}, "on_each_pair's_order": {"agree": 1, "disagree": 0}}, "RPBE against r²SCAN": {"on_each_member's_sign": {"agree": 2, "disagree": 0}, "on_each_pair's_order": {"agree": 1, "disagree": 0}, "mean_difference": -0.075, "mean_absolute_difference_as_percent_of_the_mean_size": 3.6, "mean_absolute_difference_in_changes_between_members_as_percent_of_their_mean_size": 6.8}, "PBEsol against r²SCAN": {"on_each_member's_sign": {"agree": 2, "disagree": 0}, "on_each_pair's_order": {"agree": 1, "disagree": 0}, "mean_difference": 0.13, "mean_absolute_difference_as_percent_of_the_mean_size": 5.5, "mean_absolute_difference_in_changes_between_members_as_percent_of_their_mean_size": 10.3}}}, {"quantity": "C 1s binding energy from the Fermi level, in eV", "methods_and_checks": ["Plane-wave PAW DFT in VASP 6.6.1, as the difference of total energies with and without a core hole, corrected on a surface for the hole's periodic images. Each functional takes the same structure, which r²SCAN+rVV10 in our DFT code relaxed, mostly from a learned potential's proposal. Each element's binding energies are tied to one measured line, so the functionals' agreement on their size shows little, and it's their changes between members that test them. The runs have a frozen core, and on our test molecules r²SCAN's 2p shifts of Al, Si, P and S were on average 6 to 7% larger than all-electron PySCF's, by up to 0.6 eV, and some metals' were off by as large a share or more. A small shift whose initial- and final-state parts nearly cancel can be off by a larger one. A member with unlike atoms of an element gives the sort that its note names. Unless the quantity names an element, that atom can be of another element from one member to the next, as the one that binds comes first. Outside metals each face has its own zero, its vacuum level, so a change of binding energy between faces includes that of their potentials, and spectra wouldn't show it as it stands. Members can differ in their site and coverage, and their own records have the known errors."], "members": [{"member": "bare Ru(0001)", "note": "1s of C in CO2, bonded to 2 O, and to 3 Ru of the surface", "r²SCAN": 286.15, "RPBE": 286.11, "PBEsol": 286.29}, {"member": "Ru(0001), with a quarter layer of O in hcp hollows (2×2)", "note": "1s of C in CO2, bonded to 2 O", "r²SCAN": 289.4, "RPBE": 288.94, "PBEsol": 289.03}], "agreement": {"margin": 0.1, "all methods": {"on_each_member's_sign": {"agree": 2, "disagree": 0}, "on_each_pair's_order": {"agree": 1, "disagree": 0}}, "RPBE against r²SCAN": {"on_each_member's_sign": {"agree": 2, "disagree": 0}, "on_each_pair's_order": {"agree": 1, "disagree": 0}, "mean_difference": -0.25, "mean_absolute_difference_as_percent_of_the_mean_size": 0.1, "mean_absolute_difference_in_changes_between_members_as_percent_of_their_mean_size": 12.9}, "PBEsol against r²SCAN": {"on_each_member's_sign": {"agree": 2, "disagree": 0}, "on_each_pair's_order": {"agree": 1, "disagree": 0}, "mean_difference": -0.115, "mean_absolute_difference_as_percent_of_the_mean_size": 0.1, "mean_absolute_difference_in_changes_between_members_as_percent_of_their_mean_size": 15.7}}}, {"quantity": "shift from free CO2's C bonded to 2 O, in eV", "methods_and_checks": ["Plane-wave PAW DFT in VASP 6.6.1, as the difference of total energies with and without a core hole, corrected on a surface for the hole's periodic images. Each functional takes the same structure, which r²SCAN+rVV10 in our DFT code relaxed, mostly from a learned potential's proposal. Each element's binding energies are tied to one measured line, so the functionals' agreement on their size shows little, and it's their changes between members that test them. The runs have a frozen core, and on our test molecules r²SCAN's 2p shifts of Al, Si, P and S were on average 6 to 7% larger than all-electron PySCF's, by up to 0.6 eV, and some metals' were off by as large a share or more. A small shift whose initial- and final-state parts nearly cancel can be off by a larger one. A member with unlike atoms of an element gives the sort that its note names. Unless the quantity names an element, that atom can be of another element from one member to the next, as the one that binds comes first. Outside metals each face has its own zero, its vacuum level, so a change of binding energy between faces includes that of their potentials, and spectra wouldn't show it as it stands. Members can differ in their site and coverage, and their own records have the known errors."], "members": [{"member": "bare Ru(0001)", "note": "1s of C in CO2, bonded to 2 O, and to 3 Ru of the surface; counted from free CO2's C bonded to 2 O", "r²SCAN": -6.43, "RPBE": -6.18, "PBEsol": -5.92}, {"member": "Ru(0001), with a quarter layer of O in hcp hollows (2×2)", "note": "1s of C in CO2, bonded to 2 O; counted from free CO2's C bonded to 2 O", "r²SCAN": -3.02, "RPBE": -3.2, "PBEsol": -3.04}], "agreement": {"margin": 0.1, "all methods": {"on_each_member's_sign": {"agree": 2, "disagree": 0}, "on_each_pair's_order": {"agree": 1, "disagree": 0}}, "RPBE against r²SCAN": {"on_each_member's_sign": {"agree": 2, "disagree": 0}, "on_each_pair's_order": {"agree": 1, "disagree": 0}, "mean_difference": 0.035, "mean_absolute_difference_as_percent_of_the_mean_size": 4.6, "mean_absolute_difference_in_changes_between_members_as_percent_of_their_mean_size": 12.6}, "PBEsol against r²SCAN": {"on_each_member's_sign": {"agree": 2, "disagree": 0}, "on_each_pair's_order": {"agree": 1, "disagree": 0}, "mean_difference": 0.245, "mean_absolute_difference_as_percent_of_the_mean_size": 5.6, "mean_absolute_difference_in_changes_between_members_as_percent_of_their_mean_size": 15.5}}}, {"quantity": "shift from the substrate's own line, of a surface atom that the species has changed, in eV", "methods_and_checks": ["Plane-wave PAW DFT in VASP 6.6.1, as the difference of total energies with and without a core hole, corrected on a surface for the hole's periodic images. Each functional takes the same structure, which r²SCAN+rVV10 in our DFT code relaxed, mostly from a learned potential's proposal. Each element's binding energies are tied to one measured line, so the functionals' agreement on their size shows little, and it's their changes between members that test them. The runs have a frozen core, and on our test molecules r²SCAN's 2p shifts of Al, Si, P and S were on average 6 to 7% larger than all-electron PySCF's, by up to 0.6 eV, and some metals' were off by as large a share or more. A small shift whose initial- and final-state parts nearly cancel can be off by a larger one. A member with unlike atoms of an element gives the sort that its note names. Unless the quantity names an element, that atom can be of another element from one member to the next, as the one that binds comes first. Outside metals each face has its own zero, its vacuum level, so a change of binding energy between faces includes that of their potentials, and spectra wouldn't show it as it stands. Members can differ in their site and coverage, and their own records have the known errors."], "members": [{"member": "bare Ru(0001)", "note": "3d5/2 of surface Ru bonded to 9 Ru, and to C of the species", "r²SCAN": -0.28, "RPBE": -0.27, "PBEsol": -0.27}, {"member": "Ru(0001), with a quarter layer of O in hcp hollows (2×2)", "note": "3d5/2 of surface Ru bonded to 9 Ru, and to O of the species", "r²SCAN": -0.41, "RPBE": -0.39, "PBEsol": -0.35}], "agreement": {"margin": 0.1, "all methods": {"on_each_member's_sign": {"agree": 2, "disagree": 0}, "on_each_pair's_order": {"agree": 0, "disagree": 0, "too_close_to_tell": 1}}, "RPBE against r²SCAN": {"on_each_member's_sign": {"agree": 2, "disagree": 0}, "on_each_pair's_order": {"agree": 1, "disagree": 0}, "mean_difference": 0.015, "mean_absolute_difference_as_percent_of_the_mean_size": 4.3, "mean_absolute_difference_in_changes_between_members_as_percent_of_their_mean_size": 7.7}, "PBEsol against r²SCAN": {"on_each_member's_sign": {"agree": 2, "disagree": 0}, "on_each_pair's_order": {"agree": 0, "disagree": 0, "too_close_to_tell": 1}, "mean_difference": 0.035, "mean_absolute_difference_as_percent_of_the_mean_size": 10.1, "mean_absolute_difference_in_changes_between_members_as_percent_of_their_mean_size": 38.5}}}]}